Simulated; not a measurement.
{"formula": "BaLuCo4O7", "space_group": "Cc", "property": "refractive index and optical absorption", "method": {"name": "r²SCAN+U by independent particles, moved to HSE06's gap, without excitons, local fields, phonons or spin–orbit coupling", "program": "dft", "known_error": "We have no test on magnets, and in our tests on 54 other crystals with direct gaps over 1.2 eV, it missed the refractive index measured below the gap by 3% on average."}, "notes": ["r²SCAN puts lutetium's filled 4f level too high, so it may form the valence top here or mix into it, where a real crystal's doesn't.", "The onsets share the error of HSE06's gap. In our tests on 44 magnetic insulators of 3d metals, HSE06 missed the measured gap, mostly an edge of absorption, by 0.7 eV on average, and was usually too wide.", "The remaining notes are on the crystal's structure and ground state.", "In our tests on oxides, the gap in r²SCAN with a U missed measured ones by 0.5 eV on average, and was about as often too wide as too narrow.", "r²SCAN+U can choose the wrong magnetic order, or give one to a crystal that really has none.", "With a U, an order of the d orbitals can distort a crystal far more than it really does."], "caution": "Some of these results are doubtful; see the notes after them.", "structure": {"cell": {"a": 6.271, "b": 10.834, "c": 10.236, "beta": 90.03}, "sites": [["Ba", "4a", 0, 0.1665, 0], ["Lu", "4a", 0.0094, 0.1685, 0.3771], ["Co", "4a", 0.0069, 0.4961, 0.4386], ["Co", "4a", 0.2592, 0.0925, 0.6861], ["Co", "4a", 0.2742, 0.4218, 0.1847], ["Co", "4a", 0.4911, 0.172, 0.1853], ["O", "4a", 0.0036, 0.4975, 0.2441], ["O", "4a", 0.0386, 0.0037, 0.2446], ["O", "4a", 0.2693, 0.2639, 0.2728], ["O", "4a", 0.2758, 0.1037, 0.5032], ["O", "4a", 0.276, 0.259, 0.7315], ["O", "4a", 0.2849, 0.4435, 0.9954], ["O", "4a", 0.4365, 0.1701, 0.998]], "relaxed_in": "r²SCAN+U (U = 2.3 eV on Co)", "starting_structure": "a calculated one from the Materials Project"}, "values": {"refractive_index_at_long_wavelengths": 2.09, "electronic_permittivity": 4.36, "refractive_index_at_589_nm": 2.47, "refractive_index_at_589_nm_by_polarisation": {"at 14° from c": 2.32, "along b": 2.4, "at 14° from a": 2.68}, "birefringence_at_long_wavelengths": 0.067, "birefringence_at_589_nm": 0.354, "abbe_number": null, "onset_of_direct_absorption_at_1_per_μm_eV": 2.1, "onset_above_band_gap_eV": 0.07, "onset_of_direct_absorption_at_10_per_μm_eV": 2.19, "direct_absorption_at_589_nm_per_μm": 1.0, "efficiency_of_an_ideal_solar_cell_0.5_μm_thick_by_direct_absorption_percent": 19.4}, "ground_state": {"method": "r²SCAN+U", "program": "dft", "energy_above_hull_meV_per_atom": 0, "magnetic_order": "antiferromagnetic"}, "notes_on_the_results": {"notes": ["Every transition is moved up by 1.05 eV, which makes the least direct gap 2.10 eV, as in HSE06. The band gap in HSE06 is 2.03 eV, and without phonons nothing is absorbed between the two.", "The transition across r²SCAN+U's least direct gap is weak: its Kane energy 2|p|²/m is 0.01 eV, as a mean over polarisations. That is summed over the 2 transitions within about 0.03 eV of the lowest. No transition at that point up to 3.0 eV higher has a mean Kane energy of 1 eV. But absorption is strong just above that gap, so the transition across the least direct gap doesn't describe the edge.", "The polarisations' onsets lie close together: their spread, from where one reaches 1 per μm to where all do, is 0.03 eV.", "Up to 9 eV, the mean ε₂, smoothed by 0.1 eV, has peaks of 1.3 at 2.2 eV, 1.5 at 3.1 eV, 1.5 at 4.0 eV and 2.2 at 5.1 eV.", "Light of 589 nm lies above the direct gap, so the index there is the real part of a complex one, which we haven't tested and which can change fast with the wavelength. The mean index doesn't rise from 656 nm to 486, where it is 2.24 and 2.12, so it has no Abbe number.", "Sunlight (AM1.5G) offers 13.9 mA/cm² above the band gap of 2.03 eV, of which a film 500 nm thick on a mirror, with no reflection at its front, absorbs 12.2 by direct transitions. With only the radiative loss of a perfect absorber with that gap, a film's efficiency would be 19.4%. That is as uncertain as the absorption near the edge.", "The shift exceeds the gap that it corrects, so the strength of the absorption near the edge is uncertain. Where that absorption is strong, the index is uncertain too, even at long wavelengths. In a magnet one shift for all transitions is crude, and those within an ion's own shell, which colour many such crystals, are missing.", "The remaining notes are on the crystal's structure and ground state.", "The crystal's relaxation began in space group P6_3mc with 26 atoms in the primitive cell, and didn't keep that symmetry."]}, "run_times": {"this_property": ["HSE06 single point with band energies (52 atoms, 8 k-points, bands at 4 k-points, spin-polarised): 2.9 min on 32 vCPUs (Intel Xeon).", "r²SCAN+U single point with independent-particle optics (52 atoms, 54 k-points, 561 bands, k·p interpolation between the k-points, spin-polarised): 13 min on 16 vCPUs (Intel Xeon).", "r²SCAN+U single point with independent-particle optics (52 atoms, 54 k-points, 1 k-point for the optics, 186 empty bands, spin-polarised): 12 min on 16 vCPUs (Intel Xeon).", "Together these used 8.3 vCPU-hours."]}}